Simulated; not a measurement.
{"property": "how strain changes a point defect's energies", "host": "hcp Ti", "formula": "Ti", "defect": "In on a site of Ti", "symbol": "In_Ti", "method": "Plane-wave PAW DFT in our DFT code, in a supercell of 96 sites with 6×6×4 k-points, Methfessel–Paxton smearing of 0.2 eV and the defect's own symmetry, at 0 K and without vibrations, dispersion or spin–orbit coupling. It started on that site and was rattled and relaxed, and no other site was searched. PBEsol relaxed the atoms to 0.005 eV/Å without strain, and to 0.01 at each strain of the series. r²SCAN and RPBE each moved the atoms again, without strain. Each method has its own lattice and elastic constants, and its cutoff's middle is 390 eV in PBEsol, 450 eV in r²SCAN and 390 eV in RPBE. Each relaxed cell was searched for lower electronic states of that symmetry. A strained one starts from the unstrained structure and magnetic order, so another form may come lower under strain. Dipoles come from the stress less the perfect supercell's, averaged over the defect's own symmetry.", "known_error": "On about 4×4×4 k-points the main method (PBEsol, or RPBE in Fe, Co and Ni) missed 63 measured volumes of solutes and vacancies in elemental metals by just over 25% of their mean size on average, with every clear sign right, which narrowly fails a mark that was set beforehand. It was worst in iron and for both vacancies that were checked, whose contractions came out about twice the measured ones. No compound was checked. The series' departures from straight lines depend on the k-mesh, and are unsure.", "definitions": "Strain and stress are positive in tension. The conventional cell's a lies along x and its b in the plane of x and y, and tensors are listed as xx, yy, zz, yz, xz and xy. The elastic dipole is minus the formation energy's slope in the strain, with the atoms' chemical potentials fixed. The relaxation volume is that energy's slope in the pressure, where 1 Å³ is 6.24 meV/GPa. It's the crystal's change of volume at a fixed number of sites. An atom's listed neighbours are only its nearest, and may leave out bonds that are over about a tenth longer. Under biaxial strain the crystal is a film on the named plane with a free face, and under uniaxial stress a bar along the named direction with free sides, both by linear elasticity.", "notes": ["In this host the slopes under biaxial strain or uniaxial stress may depend on the k-mesh. In three of eight repeats on a finer k-mesh in non-cubic metals, a single defect's slope under biaxial strain or uniaxial stress moved by 12 to 17%, while its volume held."], "host_crystal": {"space_group": "P6_3/mmc", "a_b_c_Å": {"PBEsol": [2.901, 2.901, 4.589], "r²SCAN": [2.935, 2.935, 4.637], "RPBE": [2.967, 2.967, 4.695]}, "volume_per_atom_Å3": {"PBEsol": 16.72, "r²SCAN": 17.3, "RPBE": 17.89}, "bulk_modulus_GPa": {"PBEsol": 120, "r²SCAN": 118, "RPBE": 106}, "elastic_constants_in_PBEsol_GPa": {"C11": 178, "C12": 95, "C13": 82, "C33": 201, "C44": 41, "C66": 41}}, "structure_in_PBEsol": {"point_group_within_0.04_Å": "-6m2", "in_words": "One In has 12 Ti at 2.89 to 2.92 Å, and lies on a site of Ti, which in the perfect crystal has 12 neighbours at a mean 2.87 Å.", "nearest_atoms_Å": ["In 0.00 0.00 0.00", "Ti 1.47 -0.85 2.33", "Ti 1.47 -0.85 -2.33", "Ti 0.00 1.70 2.33", "Ti -1.47 -0.85 2.33", "Ti 0.00 1.70 -2.33", "Ti -1.47 -0.85 -2.33", "Ti -1.48 2.51 0.00", "Ti -2.92 0.03 0.00", "Ti 1.44 -2.54 0.00", "Ti 2.92 0.03 0.00", "Ti -1.44 -2.54 0.00", "Ti 1.48 2.51 0.00"]}, "elastic_dipole_eV": {"PBEsol": [2.0, 2.0, 4.7, 0.0, 0.0, 0.0], "r²SCAN": [1.7, 1.7, 4.7, 0.0, 0.0, 0.0], "RPBE": [1.9, 1.9, 4.6, 0.0, 0.0, 0.0]}, "relaxation_volume_Å3": {"PBEsol": 3.8, "r²SCAN": 3.7, "RPBE": 4.2}, "slopes_of_the_formation_energy": {"meV_per_%_of_biaxial_strain": {"(0 0 1)": {"PBEsol": -1, "r²SCAN": 1, "RPBE": -4}}, "meV_per_%_of_strain_under_uniaxial_stress": {"[1 0 0]": {"PBEsol": 0, "r²SCAN": 0, "RPBE": -1}}}, "agreement_of_the_methods": "Each of the defect's volumes and slopes has 3 methods. Of the 1 that aren't close to zero, they agree on every sign, and their range is a median 12% of the largest size. With PBEsol in VASP at 600 eV, on the same lattice, elastic constants and k-points, the relaxation volume of the defect is 4.1 Å³ against 3.8, which differs by 1% of the host's volume per atom. Its dipole's components change by up to 0.2 eV and its principal values by 0.2, of at most 4.7.", "series_in_PBEsol": {"hydrostatic_pressure": {"volume_change_%": [-1.5, 0.0, 1.5], "pressure_GPa": [1.85, 0.0, -1.74], "defect": {"change_in_formation_energy_meV": [44, 0, -42], "mean_distance_from_In_to_its_12_nearest_Ti_Å": [2.887, 2.902, 2.916]}}, "biaxial_strain_on_(0 0 1)": {"strain_%": [-2.0, -1.0, 0.0, 1.0, 2.0], "stress_GPa": [-4.26, -2.1, 0.0, 2.02, 3.93], "volume_change_per_unit_strain": 1.18, "defect": {"change_in_formation_energy_meV": [20, 5, 0, 2, 8], "mean_distance_from_In_to_its_12_nearest_Ti_Å": [2.881, 2.892, 2.902, 2.911, 2.921]}}, "uniaxial_stress_along_[1 0 0]": {"strain_%": [-1.0, 0.0, 1.0], "stress_GPa": [-1.24, 0.0, 1.11], "volume_change_per_unit_strain": 0.34, "defect": {"change_in_formation_energy_meV": [1, 0, 1], "mean_distance_from_In_to_its_12_nearest_Ti_Å": [2.9, 2.902, 2.905]}}}, "run_times": ["PBEsol relaxation, in our DFT code (96 atoms): 86 s on 32 vCPUs (AMD EPYC 9755).", "PBEsol relaxation and search for lower states of the perfect supercell, in our DFT code (96 atoms): 93 s on 32 vCPUs (AMD EPYC).", "PBEsol relaxation and search for lower states, in our DFT code (96 atoms): 285 s on 32 vCPUs (Intel Xeon).", "PBEsol relaxations and searches for lower states under strain of the perfect supercell, in our DFT code, 3 runs (96 atoms): 123 to 207 s each on 32 vCPUs (AMD EPYC).", "PBEsol relaxations and searches for lower states under strain, in our DFT code, 3 runs (96 atoms): 706 to 1,790 s each on 32 vCPUs (AMD EPYC, AMD EPYC 9755, Intel Xeon).", "r²SCAN relaxation and search for lower states of the perfect supercell, in our DFT code (96 atoms): 90 s on 32 vCPUs (AMD EPYC).", "r²SCAN relaxation and search for lower states, in our DFT code (96 atoms): 356 s on 32 vCPUs (AMD EPYC).", "RPBE relaxation and search for lower states of the perfect supercell, in our DFT code (96 atoms): 54 s on 32 vCPUs (AMD EPYC).", "RPBE relaxation and search for lower states, in our DFT code (96 atoms): 237 s on 32 vCPUs (Intel Xeon)."]}